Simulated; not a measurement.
{"formula": "CsI", "space_group": "Pm-3m", "property": "the optical frequencies, with the atoms that move in each", "method": {"name": "lattice dynamics at Γ, starting from the crystal as relaxed in HSEsol", "program": "our DFT code", "run_in": "HSEsol", "as_run": ["Our DFT code calculated the vibrations at Γ by perturbation theory in HSEsol, for the relaxed crystal."], "in_general": "The harmonic frequencies at the zone centre of the primitive cell are calculated in the ground state's own method and magnetic order, for a metal or an insulator. They leave out the longitudinal shift, anharmonicity and the rest of the zone, so they can't show that a crystal is stable. Against 15 or more crystals' measurements, r²SCAN's and HSE06's highest frequency was typically 2 or 3% off, more if soft. Our DFT code gives the force constants, or VASP the forces on displaced atoms, from which our own scripts take them. The scripts impose the crystal's symmetry and the acoustic sum rule, and find the modes."}, "notes": ["Our DFT code calculated the vibrations at Γ by perturbation theory in HSEsol, for the relaxed crystal."], "structure": {"cell": {"a": 4.537}, "sites": [["Cs", "1a", 0, 0, 0], ["I", "1b", 0.5, 0.5, 0.5]], "relaxed_in": "HSEsol", "starting_structure": "a measured one from the Crystallography Open Database"}, "values": {"lowest_optical_vibration_at_Γ_in_cm⁻¹": 57, "highest_vibration_at_Γ_without_the_longitudinal_shift_in_cm⁻¹": 57}, "notes_on_the_results": {"notes": ["Optical vibrations at Γ in cm⁻¹: 57 (×3). Its kinetic energy is 51% I and 49% Cs. In a polar crystal these are the transverse frequencies.", "Each element's frequency in cm⁻¹, if one of its atoms moved in every primitive cell, all in step, with the other atoms held, as a root mean square over sites and directions: Cs 40 and I 40. The root mean square of all the frequencies at Γ, with the three acoustic ones as zero, is 40 cm⁻¹."]}, "run_times": {"this_calculation": ["Our DFT code, HSEsol DFPT Γ-point phonons with their ground state (2 atoms, 5×5×5 k-mesh): 36 s on 16 vCPUs (Intel Xeon)."]}}